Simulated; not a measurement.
{"molecule": "GeMe3I", "what": "The cross section and rate for the ionisation of iodotrimethylgermane by electrons, with its polarisability, in the gas", "formula": "C3H9GeI", "ligands": {"Me": "methyl"}, "about": "Each species is calculated as one molecule in vacuum, in its lowest form found. Molecules are chosen to fill series, and some have never been made.", "series": ["The ions of MMe3I, in the gas", "The ions of GeIX3, in the gas", "The ions of GeMe3X, in the gas", "The ions of GeMeₙI, in the gas", "The ions of GeMe₄₋ₙIₙ, in the gas"], "method": {"structure": "The lowest form found of the neutral, a singlet, from starts that the learned potential OrbMol-v2 proposed. It was relaxed in ωB97X-D3(BJ), in PySCF.", "cross_section": "The binary-encounter-Bethe (BEB) model of Kim and Rudd (Phys. Rev. A 50, 3954), a formula with no fitted constant, on the binding and kinetic energies of Hartree–Fock orbitals from PySCF 2.15.1. Those are in def2-TZVP. The level with the largest share (93%) of the orbital that ωB97X-D3(BJ)'s ion lacks is moved to ωB97M-V's vertical ionisation energy, as is any that lies above that, and the others keep Hartree–Fock's energies, which are often too deep. The rates depend strongly on those levels, so they're rougher than the peak. It's the total over all the ions that a collision gives, but leaves out excitation followed by autoionisation. Orbitals of like energies are listed together. Atoms beyond Ne have that basis uncontracted, and SBKJC core potentials, after Huo and Kim (Chem. Phys. Lett. 319, 576). Ionisation from those cores is left out.", "on_G₀W₀'s_levels": "The same sum, on ωB97X-D3(BJ)'s orbitals in that basis, with their binding energies from PySCF's G₀W₀ (density-fitted, by analytic continuation), and with no level moved. Each estimates a band of the photoelectron spectrum, without spin–orbit coupling, though beyond about 20 eV a real band often breaks up into satellites. Levels that DFT puts deeper than 40 eV only keep DFT's energies, and are marked so. A level's make-up is Löwdin's, in the free atoms' orbitals.", "dipole_and_polarisability": "ωB97M-V without its VV10 term, in PySCF, with all electrons in x2c-TZVPPall and diffuse functions. The polarisability is the electronic part alone, from the dipole in small static fields."}, "checks_against_measurements": ["On 13 measured peak cross sections of main-group molecules (etchants, CO2 and halides of Si, Ga, Ge and Sn), BEB on Hartree–Fock's levels is off by a mean of 1.54 Å² (20.6%), and it misses the limits that were set beforehand (20% in values, 50% in their differences, and 85% of those with the right sign). Its mean signed error is -9.8%, and its largest is 3.71 Å². Its differences between related molecules are 38% off, and 10 of the 11 that are clearly not zero have the right sign. On those 13, BEB on G₀W₀'s levels is off by 22.7%, and misses the limits too. On 7 more (alcohols, oxides of nitrogen and C2H2), which are too few to judge, the two are off by 12.5% and 20.6%, or 16.1% and 19.5% with a rough value for SiMe4.", "The rates, and the cross sections away from the peak, aren't checked.", "On 240 measured photoelectron bands up to 20 eV, of 50 small closed-shell molecules with no metal (matched in order), G₀W₀ is off by a mean of 0.24 eV (1.6%) and at most 1.0 eV, which passes the limit of 3% that was set beforehand. On 58 measured first bands of closed shells, many with heavy atoms, G₀W₀ is off by a mean of 0.15 eV (1.3%) and at most 0.5 eV, which passes the limit of 3% that was set beforehand. Radicals' aren't checked.", "On 16 measured polarisabilities (of hydrides, halides, three metallocenes and OsO4), ωB97M-V is off by a mean of 0.31 Å³ (3.6%), which passes the limit of 6% that was set beforehand, as do its trends. It had no case like this one, so this counts as unchecked."], "vertical_ionisation_energy_eV": {"ωB97M-V": 8.95, "PBE0-D3(BJ)": 8.86, "r²SCAN-D4": 8.79, "B2GP-PLYP-D3(BJ)": 8.96, "CCSD(T)": 9.03}, "Hartree–Fock_orbitals_[binding_eV,kinetic_eV,electrons]": [[9.7, 14.5, 4, "moved to the ionisation energy"], [11.0, 16.8, 2], [11.9, 25.6, 4], [15.1, 26.0, 6], [15.7, 23.9, 6], [17.7, 18.5, 2], [23.7, 11.8, 2], [25.4, 33.0, 4], [26.7, 26.5, 2], [305.5, 435.9, 6]], "BEB_cross_section_Å²": {"10 eV": 0.551, "12 eV": 1.74, "15 eV": 4.02, "20 eV": 8.23, "30 eV": 13.6, "50 eV": 17.4, "70 eV": 17.7, "100 eV": 16.6, "200 eV": 12.5, "500 eV": 7.02, "1000 eV": 4.19}, "its_peak": {"eV": 63, "Å²": 17.7}, "BEB_rate_coefficient_for_Maxwellian_electrons_m³_per_s": {"kT = 2 eV": {"value": 8.6e-16, "with_the_methods'_highest_and_lowest_ionisation_energies": [8.3e-16, 9.4e-16]}, "kT = 3 eV": {"value": 5.7e-15, "with_the_methods'_highest_and_lowest_ionisation_energies": [5.6e-15, 6.1e-15]}, "kT = 5 eV": {"value": 3.2e-14, "with_the_methods'_highest_and_lowest_ionisation_energies": [3.1e-14, 3.3e-14]}, "kT = 10 eV": {"value": 1.4e-13, "with_the_methods'_highest_and_lowest_ionisation_energies": [1.4e-13, 1.5e-13]}}, "on_G₀W₀'s_levels": {"G₀W₀_levels_[binding_eV,kinetic_eV,electrons,make-up]": [[9.3, 15.2, 4, "90% I 5p"], [10.6, 17.6, 2, "61% I 5p"], [11.2, 26.0, 4, "61% C 2p, 20% Ge 4p"], [14.2, 26.5, 6, "59% C 2p, 37% H 1s"], [14.7, 24.1, 6, "58% C 2p, 33% H 1s"], [16.3, 19.1, 2, "43% C 2p, 28% Ge 4s"], [20.6, 13.6, 2, "76% I 5s"], [22.4, 33.9, 4, "52% C 2s, 38% H 1s"], [23.3, 24.6, 2, "42% C 2s, 28% H 1s"], [279.5, 435.5, 6, "99% C 1s", "DFT's"]], "BEB_cross_section_Å²": {"10 eV": 0.302, "12 eV": 1.61, "15 eV": 4.09, "20 eV": 8.77, "30 eV": 14.8, "50 eV": 18.7, "70 eV": 18.9, "100 eV": 17.7, "200 eV": 13.3, "500 eV": 7.45, "1000 eV": 4.44}, "its_peak": {"eV": 62, "Å²": 19.0}, "BEB_rate_coefficient_for_Maxwellian_electrons_m³_per_s": {"kT = 2 eV": 7.7e-16, "kT = 3 eV": 5.6e-15, "kT = 5 eV": 3.3e-14, "kT = 10 eV": 1.5e-13}, "agreement": "Its first level, at 9.34 eV, is 1% above ωB97M-V's vertical ionisation energy without its spin–orbit shift. Its peak is 7% above that on Hartree–Fock's levels, and its rate at kT = 3 eV is 2% below theirs."}, "in_ωB97M-V": {"dipole_moment_D": 2.88, "mean_polarisability_Å³": 15.7}, "atoms_in_ωB97X-D3(BJ)_Å": "Ge 0.000 0.000 0.000; C 0.071 0.165 1.934; H -0.545 -0.613 2.405; H 1.106 0.057 2.288; H -0.308 1.153 2.240; C 1.159 1.283 -0.884; H 0.816 2.308 -0.670; H 1.145 1.125 -1.972; H 2.193 1.174 -0.527; C -1.820 0.077 -0.673; H -2.435 -0.700 -0.197; H -2.260 1.063 -0.453; H -1.832 -0.082 -1.760; I 0.879 -2.290 -0.560", "run_times": ["ωB97X-D3(BJ) relaxations of a neutral species, with its vibrations, and its single points in four functionals and with spin–orbit coupling, and its ions at that structure, its Hartree–Fock orbitals and its dipole in small fields, in PySCF (14 atoms): 402 s on 8 vCPUs (AMD EPYC).", "ωB97X-D3(BJ) single points of a neutral and its cation, with the neutral's Hartree–Fock orbitals and G0W0 levels, in PySCF (14 atoms): 127 s on 4 vCPUs (Intel Xeon)."]}